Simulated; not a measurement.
{"formula": "Sr2CaAl9", "space_group": "R-3m", "property": "electric field gradients and quadrupole couplings", "method": {"name": "r²SCAN", "program": "dft", "known_error": "In our tests on 74 crystals, 83 quadrupole couplings of various elements lay typically 10% from the measured ones, and within 25% four times in five, though small ones can be far off."}, "notes": ["The gradients are for atoms at rest. Vzz is the tensor's principal value of largest size. A coupling is the size of eQVzz/h, for the isotope's tabulated quadrupole moment Q (Stone, IAEA, INDC(NDS)-0833, 2021). A site's number counts its element's sites in the structure's order."], "caution": "Some of these results are doubtful; see the notes after them.", "values": {"sites": {"Sr": {"Vzz_1e21_V_per_m2": -0.32, "asymmetry": 0.0, "isotope": "87Sr", "quadrupole_coupling_size_MHz": 2.33, "highest_NQR_line_MHz": 0.388}, "Ca": {"Vzz_1e21_V_per_m2": 0.87, "asymmetry": 0.0, "isotope": "43Ca", "quadrupole_coupling_size_MHz": 0.855, "highest_NQR_line_MHz": 0.183}, "Al1": {"Vzz_1e21_V_per_m2": 1.46, "asymmetry": 0.0, "Vzz_axis": "along c", "isotope": "27Al", "quadrupole_coupling_size_MHz": 5.16, "highest_NQR_line_MHz": 1.55}, "Al2": {"Vzz_1e21_V_per_m2": -1.62, "asymmetry": 0.0, "Vzz_axis": "along c", "isotope": "27Al", "quadrupole_coupling_size_MHz": 5.73, "highest_NQR_line_MHz": 1.72}, "Al3": {"Vzz_1e21_V_per_m2": 0.56, "asymmetry": 0.03, "Vzz_axis": "at 71° to its shortest bond (to Al)", "isotope": "27Al", "quadrupole_coupling_size_MHz": 1.97, "highest_NQR_line_MHz": 0.592}}}, "structure": {"cell": {"a": 5.75, "c": 27.007}, "sites": [["Sr", "6c", 0, 0, 0.1421], ["Ca", "3a", 0, 0, 0], ["Al", "3b", 0, 0, 0.5], ["Al", "6c", 0, 0, 0.3349], ["Al", "18h", 0.1639, 0.8361, 0.2535]], "relaxed_in": "r²SCAN", "starting_structure": "a calculated one from the Alexandria database"}, "ground_state": {"method": "r²SCAN", "program": "dft", "energy_above_hull_meV_per_atom": 65, "magnetic_order": "none"}, "notes_on_the_results": {"notes": ["By Löwdin's projections, Al1's p orbital along the axis of Vzz holds 0.63 electrons, and the two across it 0.78 each on average; Al2's p orbital along the axis of Vzz holds 0.72 electrons, and the two across it 0.71 each on average; Al3's p orbital along the axis of Vzz holds 0.65 electrons, and the two across it 0.77 each on average. These counts move charge from anions to cations, so they compare only between sites with like neighbours, and to about 0.03 electron. In our tests an imbalance of under 0.2 electron followed the gradient poorly.", "At Sr and Ca, a coarser mesh of k-points may change the gradient by up to a quarter, or by 0.04 × 10²¹ V/m² where it is small."]}, "run_times": {"this_property": ["r²SCAN single point with electric field gradients (12 atoms, 864 k-points): 9 s on 16 vCPUs (AMD EPYC).", "r²SCAN single point with electric field gradients (12 atoms, 392 k-points): 10 s on 4 vCPUs (AMD EPYC).", "r²SCAN single point (12 atoms, 392 k-points): 12 s on 4 vCPUs (AMD EPYC).", "Together these used 3.9 vCPU-minutes."]}}